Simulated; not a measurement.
{"formula": "Zn3Te2Se", "space_group": "Cc", "property": "point defect", "of": {"defect": "Zn vacancy", "site": ["Zn", "4a", 0, 0.0751, 0]}, "method": {"name": "r²SCAN+rVV10 supercell at one k-point, searched from several starting structures in PBEsol, corrected for its size, and set against HSE06's band edges", "program": "VASP 6.6.1, with our DFT code for the band edges and the permittivity, and pydefect 0.10.1 for the correction", "known_error": "This sort of defect wasn't checked systematically, but donors' levels deeper than 0.1 eV were 0.4 eV from measured ones on average, and anion vacancies' 0.6 eV; formation energies were 0.5 eV off for Schottky and Frenkel pairs, nearly all in halides, and a like calculation of neutral oxygen vacancies was 0.8 eV off."}, "notes": ["Charges from +2 to −2 were calculated, in a supercell of 48 atoms whose images lie 11.1 Å apart. There, at one mean-value k-point, away from Γ, VASP relaxed 23 defect structures with PBEsol, and then, with r²SCAN+rVV10, the best at each charge that the defect held. A relaxation stops, often at its first step in the second functional, once it is predicted to gain under 4 meV more in the first or 8 meV in the second, and that gain is counted. One that runs out of steps may have up to 50 meV left. The size correction (after Kumagai and Oba) uses a static permittivity of 10.1 to 10.2 by axis. Of three sites it is on the one that is lowest at a charge of −2, by 0.02 and 0.05 eV in PBEsol. Its other charges were started only there, and on another site its levels may differ.", "The remaining notes are on the crystal's structure and ground state.", "The gap in r²SCAN+rVV10 is typically 20 to 30% too narrow, by our tests.", "With spin–orbit coupling a gap in r²SCAN+rVV10 is usually too narrow, so it needn't be nearer the real one than the gap without."], "caution": "Some of these results are doubtful; see the notes after them.", "values": {"host_band_gap_eV": 2.23, "stable_charges": [2, -1, -2], "further_charges_may_be_stable": true, "transition_levels": [{"charges": "+2/-1", "above_valence_band_eV": 0.08, "below_conduction_band_eV": 2.15}, {"charges": "-1/-2", "above_valence_band_eV": 0.22, "below_conduction_band_eV": 2.01, "kind": "shallow acceptor"}], "formation_energy_with_fermi_level_at_valence_band_top_eV": {"+2": 2.37, "+1": 3.29, "-1": 2.59, "-2": 2.81}, "formation_energy_with_fermi_level_in_mid_gap_eV": 0.59, "growth_for_these_energies": {"favours_the_defect": "most", "chemical_potentials_from_elements_at_0_K_eV": {"Zn": -1.07}, "in_equilibrium_with": ["the phases into which the crystal would decompose, in its place", "elemental Te", "solid ZnTe from the Materials Project"]}, "opposite_growth": {"chemical_potentials_from_elements_at_0_K_eV": {"Zn": 0.0}, "in_equilibrium_with": ["the phases into which the crystal would decompose, in its place", "elemental Zn"], "adds_to_formation_energy_eV": 1.07}}, "structure": {"cell": {"a": 7.269, "b": 12.589, "c": 7.265, "beta": 109.43}, "sites": [["Zn", "4a", 0, 0.0751, 0], ["Zn", "4a", 0.0044, 0.2396, 0.5187], ["Zn", "4a", 0.0268, 0.4165, 0.0199], ["Te", "4a", 0.3847, 0.0846, 0.1374], ["Te", "4a", 0.3854, 0.253, 0.6371], ["Se", "4a", 0.3853, 0.42, 0.1382]], "relaxed_in": "r²SCAN+rVV10", "starting_structure": "a calculated one from the Alexandria database"}, "ground_state": {"method": "r²SCAN+rVV10", "program": "our DFT code", "energy_above_hull_meV_per_atom": 13, "magnetic_order": "none"}, "notes_on_the_results": {"notes": ["Aligned by the mean electrostatic potential, HSE06's valence-band top lies 0.27 eV below r²SCAN+rVV10's, and its conduction-band bottom 0.24 eV above r²SCAN+rVV10's, whose gap is 1.72 eV with the supercell's settings. These values leave out spin–orbit coupling, which narrows the ground state's gap by 0.21 eV. Unless it is said below, a deep level stays put while those edges move, so its depth changes by that edge's shift.", "The level (+2/−1) takes more than one electron at once (negative U), and there the charge +1 lies 0.85 eV higher and 0 lies 0.02 eV higher by a hydrogen-like estimate. The level (−1/−2) is shallow: no deeper state of its hole was found by a search that began in PBEsol, and a hydrogen-like model with a calculated band mass of 0.41 free-electron masses binds it by roughly 0.22 eV.", "At a charge of −2, its 2 nearest Se (at first 2.47 Å away) move about 0.1 Å inwards, and its 2 nearest Te (at first 2.64 Å away) move about 0.2 Å inwards. At a charge of +2, one Te atom nearby moves 3.0 Å, into the empty site, and then has 2 Se at 2.75 to 2.80 Å and 1 Te at 2.87 Å.", "These energies put the crystal 13 meV per atom above its competing phases of other formulas, which is within the functional's error, so it is taken as level with them, which narrows the chemical potentials' range or fixes them.", "At a charge of 0 or above, the vacancy's holes can bond the anions around it in many ways. So further starting structures brought those anions together, or moved one towards the empty site. The most promising new structures, if any, were also relaxed in r²SCAN+rVV10, and count where it finds them clearly lower. A still lower one isn't ruled out. That near the valence-band top, and at so high a charge, (+2/−1) may not lie in the gap at all, given the error of the correction for the cell's size.", "With the Fermi level less than 0.82 eV below the conduction-band bottom its energy is below zero, so it would form until it had pushed the Fermi level back.", "At a charge of +2 it has in effect become Te on Zn's site beside a vacancy of Te. No barrier to that change was calculated, so a plain vacancy may persist, with other levels. Only the nearest neighbours are listed, so longer bonds may be left out."]}, "run_times": {"this_property": ["Our DFT code, r²SCAN single point, 2 runs (12 atoms): 22 s (5×5×5 k-mesh) and 29 s (36 k-points) on 4 vCPUs.", "Our DFT code, r²SCAN single point with band energies, 2 runs (12 atoms, 36 k-points): 11 s (bands at 83 k-points) and 11 s (bands at 19 k-points) on 16 vCPUs (AMD EPYC).", "Our DFT code, r²SCAN single point with band energies (12 atoms, 4×4×4 k-mesh, bands at 4 k-points): 25 s on 4 vCPUs (AMD EPYC).", "Our DFT code, HSE06 single point with band energies (12 atoms, 36 k-points, bands at 2 k-points): 2.5 min on 16 vCPUs (AMD EPYC).", "Our DFT code, r²SCAN DFPT Γ-point phonons, permittivity and Born charges with their ground state (12 atoms, 60 k-points, 5×5×5 k-mesh for the density and further k-points of its own for the field's response): 3.7 min on 16 vCPUs (AMD EPYC).", "pydefect, finite-size charge corrections, 13 runs: 1 to 2 s each on 4 vCPUs (AMD EPYC), summing to 24 s.", "Its runs, timed or not, include those on the perfect crystal, and any on an element, but not those behind its hull of competing phases."]}}